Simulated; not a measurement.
{"formula": "Nb2NiPd9", "space_group": "P4/mmm", "property": "electric field gradients and quadrupole couplings", "method": {"name": "r²SCAN", "program": "our DFT code", "known_error": "In our tests on 74 crystals, none a known magnet or with a U, 83 quadrupole couplings lay typically 10% from the measured ones, but small ones can be far off, and in four salts with nearly degenerate d orbitals Fe's Mössbauer splittings were mostly 1.6 to 3 times too large."}, "notes": ["The gradients are for atoms at rest. Vzz is the tensor's principal value of largest size. A coupling is the size of eQVzz/h, for the isotope's tabulated quadrupole moment Q (Stone, IAEA, INDC(NDS)-0833, 2021). A site's number counts its element's sites in the structure's order.", "The gradient at Ni is less sure than the known error says. In our repeats of gradients over 0.3 × 10²¹ V/m² that passed our other checks, our DFT code's and VASP's sizes differed by over a quarter at 17 of 48 sites of Ni and 12 of 44 of Ir, against 4% of all others.", "The gradients are those of the magnetic state, whose order, uneven filling of the orbitals or slight distortion can give a site a gradient or an asymmetry that the structure's symmetry forbids. Where it makes a site's atoms differ, the largest is given. An NQR line leaves out the hyperfine field of that order, which would split it.", "The remaining notes are on the crystal's structure and ground state.", "r²SCAN can give a metal moments that are too large, or that the real one lacks, and can choose the wrong order."], "caution": "Some of these results are doubtful; see the notes after them.", "values": {"sites": {"Nb": {"Vzz_1e21_V_per_m2": -0.31, "asymmetry": 0.05, "Vzz_axis": "along c", "isotope": "93Nb", "quadrupole_coupling_size_MHz": 2.38, "highest_NQR_line_MHz": 0.397}, "Ni": {"Vzz_1e21_V_per_m2": -9.2, "asymmetry": 0.01, "isotope": "61Ni", "quadrupole_coupling_size_MHz": 36.0, "highest_NQR_line_MHz": 18.0}, "Pd1": {"Vzz_1e21_V_per_m2": -5.51, "asymmetry": 0.03, "isotope": "105Pd", "quadrupole_coupling_size_MHz": 88.0, "highest_NQR_line_MHz": 26.4}, "Pd2": {"Vzz_1e21_V_per_m2": -6.8, "asymmetry": 0.04, "isotope": "105Pd", "quadrupole_coupling_size_MHz": 109, "highest_NQR_line_MHz": 32.6}, "Pd3": {"Vzz_1e21_V_per_m2": -8.7, "asymmetry": 0.0, "isotope": "105Pd", "quadrupole_coupling_size_MHz": 139, "highest_NQR_line_MHz": 41.7}, "Pd4": {"Vzz_1e21_V_per_m2": -7.18, "asymmetry": 0.23, "isotope": "105Pd", "quadrupole_coupling_size_MHz": 115, "highest_NQR_line_MHz": 34.0}}}, "structure": {"cell": {"a": 3.913, "c": 11.704}, "sites": [["Nb", "2g", 0, 0, 0.3224], ["Ni", "1a", 0, 0, 0], ["Pd", "1c", 0.5, 0.5, 0], ["Pd", "2e", 0, 0.5, 0.5], ["Pd", "2h", 0.5, 0.5, 0.3349], ["Pd", "4i", 0, 0.5, 0.1669]], "relaxed_in": "r²SCAN", "starting_structure": "a calculated one from the Alexandria database"}, "ground_state": {"method": "r²SCAN", "program": "our DFT code", "energy_above_hull_meV_per_atom": 39, "magnetic_order": "antiferromagnetic"}, "notes_on_the_results": {"notes": ["At Nb, a coarser mesh of k-points changes the gradient by 11%.", "By Löwdin's projections, Nb's d orbitals hold 4.03 electrons, and dxy + dx²−y² − (dxz + dyz)/2 − dz² is +0.02, with z along the axis of Vzz. These counts move charge from anions to cations, so they compare only between sites with like neighbours, and to about 0.03 electron. A positive imbalance makes Vzz more positive, but uneven p orbitals, which aren't counted, often outweigh it.", "The gradient at Pd1, Pd2, Pd3 and Pd4 is what is left of large parts that cancel. In our repeats of gradients over 0.3 × 10²¹ V/m² that passed our other checks, our DFT code's and VASP's sizes differed by over a quarter at 3 of 36 sites of Pd and 12 of 55 of Pt.", "At Ni, Pd1, Pd2, Pd3 and Pd4, a coarser mesh of k-points may change the gradient by up to a quarter, or by 0.04 × 10²¹ V/m² where it is small."]}, "run_times": {"this_property": ["Our DFT code, r²SCAN single point with electric field gradients, 2 runs (24 atoms, spin-polarised): 88 s (270 k-points) and 5.0 min (528 k-points) on 16 vCPUs (Intel Xeon).", "Our DFT code, r²SCAN single point (24 atoms, 270 k-points, spin-polarised): 3.0 min on 16 vCPUs (Intel Xeon).", "Together these used 2.5 vCPU-hours."]}}